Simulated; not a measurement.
{"formula": "Ag2W2O7", "space_group": "P-1", "property": "surface energy and band edges", "of": {"face": "(1 0 0)", "termination": "O, with O at 0.82 Å and O at 1.07 Å beneath it as cut"}, "method": {"name": "r²SCAN on a slab, with HSE06 for the band edges that are marked so", "program": "dft", "known_error": "In our tests on ten faces, ionisation energies were on average 0.4 eV off in HSE06 and 0.8 in r²SCAN, and up to 1.1 and 1.7 too low (MgO), and seven faces' affinities 0.3 and 0.4 eV off on average, and up to 0.9 and 1.2; the surface energy is untested."}, "notes": ["The slab is bare and stoichiometric. A learned potential (PET-OMat) chose its cut and starting positions, from which r²SCAN relaxed it, with its middle held. A reconstruction may have been missed.", "The values leave out spin–orbit coupling.", "The remaining notes are on the crystal's structure and ground state.", "r²SCAN puts Cu's and Ag's filled d levels too high, so such a compound's gap is typically 0.8 to 1.5 eV too narrow, and can close."], "caution": "Some of these results are doubtful; see the notes after them.", "values": {"surface_energy_J_per_m2": 0.48, "ionisation_energy_eV": 6.57, "electron_affinity_eV": 4.76, "ionisation_energy_hse06_eV": 7.35, "electron_affinity_hse06_eV": 4.49, "gap_at_face_eV": 1.81, "tensile_surface_stress_averaged_over_directions_N_per_m": 0.6, "outer_atoms_move_out_from_slab_middle_A": {"O": -0.09}}, "structure": {"cell": {"a": 6.014, "b": 7.084, "c": 7.605, "alpha": 72.55, "beta": 85.53, "gamma": 76.52}, "sites": [["Ag", "2i", 0.2212, 0.2132, 0.2452], ["Ag", "2i", 0.2237, 0.835, 0.539], ["W", "2i", 0.2321, 0.2465, 0.7239], ["W", "2i", 0.2254, 0.7906, 0.046], ["O", "2i", 0.0733, 0.7865, 0.2954], ["O", "2i", 0.1075, 0.1426, 1.0018], ["O", "2i", 0.1654, 0.5052, 0.6983], ["O", "2i", 0.2771, 0.5361, 0.0686], ["O", "2i", 0.2987, 0.9016, 0.8046], ["O", "2i", 0.3424, 0.2271, 0.5051], ["O", "2i", 0.482, 0.816, 0.1536]], "relaxed_in": "r²SCAN", "starting_structure": "a measured one from the Crystallography Open Database", "slab": {"atoms": 66, "thickness_A": 17.5, "surface_cell": {"a": 7.08, "b": 7.6, "gamma": 72.6}}}, "ground_state": {"method": "r²SCAN", "program": "dft", "energy_above_hull_meV_per_atom": 0, "magnetic_order": "none"}, "notes_on_the_results": {"notes": ["Relaxing moves O atoms by up to 1.2 Å, so the values are of a face that has rearranged, and may no longer end as it was cut.", "The surface stress isn't converged with thickness: a thinner slab gives 0.8 N/m.", "The cut breaks 3.9 Ag–O (2.56 Å) and 3.9 W–O (1.92 Å) bonds per nm², besides 3.9 Ag–O (2.84 Å) contacts, for the two new faces together.", "The remaining notes are on the crystal's structure and ground state.", "The crystal's relaxation moved far from the starting structure."]}, "run_times": {"this_property": ["The learned potential PET-OMat, first guess at the structure, which DFT may not use (22 atoms): 18 s on 4 vCPUs (AMD EPYC).", "The learned potential PET-OMat, screening and relaxations of candidate slabs, 4 runs: from 3.7 min (at most 128 atoms, 1 face) to 21 min (at most 128 atoms, 15 faces) on 16 vCPUs, summing to 38 min.", "r²SCAN relaxation in a fixed cell (44 atoms, 9 k-points, cell with vacuum, 7 steps): 2.3 min on 4 vCPUs (Intel Xeon Platinum 8488C).", "r²SCAN single point, 3 runs: from 12 s (22 atoms, 48 k-points) to 48 s (44 atoms, 12 k-points, cell with vacuum) on 4 vCPUs, summing to 78 s.", "r²SCAN relaxation in a fixed cell, 7 runs (cell with vacuum): from 23 s (44 atoms, 9 k-points, 8 steps) to 59 s (66 atoms, 9 k-points, 9 steps) on 16 vCPUs (AMD EPYC), summing to 4.4 min.", "r²SCAN single point, 7 runs (cell with vacuum): from 17 s (44 atoms, 9 k-points) to 37 s (66 atoms, 12 k-points) on 16 vCPUs (AMD EPYC), summing to 3.0 min.", "r²SCAN single point, 5 runs: from 17 s (22 atoms, 45 k-points) to 33 s (44 atoms, 4 k-points, cell with vacuum) on 4 vCPUs (AMD EPYC), summing to 2.3 min.", "r²SCAN single point with band energies, 4 runs (66 atoms, bands at 20 k-points, cell with vacuum): from 40 s (9 k-points) to 58 s (12 k-points) on 16 vCPUs (AMD EPYC), summing to 3.5 min.", "r²SCAN single point with band energies, 2 runs (22 atoms, bands at 1 k-point): 15 s (30 k-points) and 17 s (36 k-points) on 4 vCPUs (AMD EPYC).", "HSE06 single point with band energies (22 atoms, 36 k-points, bands at 1 k-point): 48 s on 16 vCPUs (AMD EPYC).", "HSE06 single point, 4 runs (44 atoms, 4 k-points, cell with vacuum): 49 to 57 s each on 16 vCPUs (AMD EPYC), summing to 3.5 min.", "Together these used 15 vCPU-hours.", "These runs were for 4 cuts of its faces together."]}}